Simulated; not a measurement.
{"formula": "SrAg2O2", "space_group": "I4_1/amd", "property": "orbital make-up of the electronic states", "method": {"name": "r²SCAN, with Löwdin's projections of the states", "program": "our DFT code", "known_error": "In our tests on 61 crystals, our DFT code and VASP agreed within 0.05 eV on a centre and 1 point on a share nine times in ten, but another choice of orbitals often changes a share by 10 to 60% of itself, and typically moves a centre by 0.1 eV, or by 0.3 for an early metal's d and 0.7 for a metal's p."}, "notes": ["Our DFT code projects the states on free atoms' orbitals, made orthogonal by Löwdin's method, and our own script averages over energy, so counts and shares are approximate.", "A shell's centre is the mean energy of the middle 80% of its filled states, over all its element's atoms, and its marks are the means around their 10% and 90% points. Its count includes its share of the bonds, so a formally empty shell has one too.", "What a shell has below the lowest energy that is counted, as in the 2s bands of N, O and F, is left out, so its count can be short.", "Energies are from the valence-band top, and states are counted down to −12 eV. A shell may have gaps between its marks, so its centre is a mean and needn't be a level. Weight in a distant band can pull a mark far out, and the centre too.", "The shares of the highest filled and the lowest empty state are means over any states that are degenerate with them. Those within 0.3 eV can differ, since a flatter band nearby can outweigh that state.", "The empty d shell of Sr is projected on for the shares, and not for the counts.", "The d shell of Sr is wide enough to take in part of the neighbours' states, so its weight in the filled states can be too high.", "The remaining notes are on the crystal's structure and ground state.", "r²SCAN puts Cu's and Ag's filled d levels too high, so such a compound's gap is typically 0.8 to 1.5 eV too narrow, and can close."], "caution": "Some of these results are doubtful; see the notes after them.", "structure": {"origin_choice": 2, "cell": {"a": 5.613, "c": 10.59}, "sites": [["Ag", "8c", 0, 0, 0], ["Sr", "4b", 0, 0.25, 0.375], ["O", "8e", 0, 0.25, 0.1464]], "relaxed_in": "r²SCAN", "starting_structure": "a calculated one from the Open Quantum Materials Database"}, "values": {"filled_shells": {"Ag 4d": {"electrons_per_atom": 9.7, "centre_eV": -3.47, "lower_mark_eV": -5.0, "upper_mark_eV": -1.5}, "O 2p": {"electrons_per_atom": 5.2, "centre_eV": -2.76, "lower_mark_eV": -5.1, "upper_mark_eV": -0.8}}, "shares_within_0.3_eV_of_the_valence_band_top_percent": {"Ag 4d": 44, "O 2p": 42, "Sr 4d": 3, "the rest": 11}, "shares_within_0.3_eV_of_the_conduction_band_bottom_percent": {"Ag 4d": 24, "O 2p": 24, "Sr 4d": 2, "the rest": 50}, "shares_of_the_highest_filled_state_percent": {"Ag 4d": 46, "O 2p": 45, "Sr 4d": 1, "the rest": 8}, "shares_of_the_lowest_empty_state_percent": {"Ag 4d": 29, "O 2p": 23, "Sr 4d": 2, "the rest": 47}}, "ground_state": {"method": "r²SCAN", "program": "our DFT code", "energy_above_hull_meV_per_atom": 49, "magnetic_order": "none"}, "notes_on_the_results": {"notes": ["The rest of the states lies in shells that aren't named, such as most elements' outer s, or in no orbital, as between the atoms. At the conduction-band bottom it is so large that the named shells are a poor description. Most metals' empty p shells aren't projected on, so their neighbours' counts and shares take in part of that weight."]}, "run_times": {"this_property": ["Our DFT code, r²SCAN single point with density of states, 2 runs (10 atoms, 5×5×5 k-mesh, 11×11×11 k-mesh for the density of states): 10 s each on 16 vCPUs (AMD EPYC).", "Of these, the runs added for the analysis of the shells (methods run: r²SCAN) used 2.7 vCPU-minutes.", "Of these, the runs added for the analysis of the band edges (methods run: r²SCAN) used 2.7 vCPU-minutes.", "A calculation may also rest on runs that weren't added for it."]}}